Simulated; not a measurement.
{"formula": "MgZnSe2", "space_group": "Pna2_1", "property": "point defect", "of": {"defect": "Li on Zn's site"}, "method": {"name": "DD-RSH-CAM supercell at one k-point, with the atoms held where r²SCAN+rVV10 left them after a search in PBEsol, and corrected for its size", "program": "VASP 6.6.1, with our DFT code for the band gap and the permittivities, and pydefect 0.10.1 for the correction", "known_error": "Four deep acceptors' levels were 0.4 to 1.2 eV deeper than measured."}, "notes": ["Charges from +1 to −1 were calculated, in a supercell of 48 atoms whose images lie 9.7 Å apart. There, at one mean-value k-point, away from Γ, VASP relaxed nine defect structures with PBEsol, and then, with r²SCAN+rVV10, the best at each charge that the defect held. A relaxation stops, often at its first step in the second functional, once it is predicted to gain under 4 meV more in the first or 8 meV in the second, and that gain is counted. One that runs out of steps may have up to 50 meV left. The size correction (after Kumagai and Oba) uses a static permittivity of 7.7 to 8.1 by axis.", "This Li has no valence electron left to give once the defect's charge is −1, so at +1 the further holes are on the host's atoms. Only the nearest neighbours are listed, so longer bonds may be left out.", "The remaining notes are on the crystal's structure and ground state.", "The gap in r²SCAN+rVV10 is typically 20 to 30% too narrow, by our tests."], "caution": "Some of these results are doubtful; see the notes after them.", "values": {"host_band_gap_eV": 3.91, "stable_charges": [1, -1], "further_charges_may_be_stable": true, "transition_levels": [{"charges": "+1/-1", "above_valence_band_eV": 0.61, "below_conduction_band_eV": 3.31}]}, "structure": {"cell": {"a": 7.081, "b": 8.201, "c": 6.677}, "sites": [["Mg", "4a", 0.0867, 0.1235, 0], ["Zn", "4a", 0.0802, 0.6258, 0.0021], ["Se", "4a", 0.0743, 0.6182, 0.3691], ["Se", "4a", 0.0912, 0.1324, 0.3847]], "relaxed_in": "r²SCAN+rVV10", "starting_structure": "a calculated one from the Alexandria database"}, "ground_state": {"method": "r²SCAN+rVV10", "program": "our DFT code", "energy_above_hull_meV_per_atom": 24, "magnetic_order": "none"}, "notes_on_the_results": {"notes": ["VASP then ran DD-RSH-CAM on three of the defect's structures and on the perfect cell, with the atoms held. Those are the states that were stable in r²SCAN or might become so, and the hybrid hasn't tested any other charge. The valence-band top is the perfect cell's highest level, moved by r²SCAN's step from its k-point to the true top, and the gap of 3.9 eV is DD-RSH-CAM's by our DFT code. DD-RSH-CAM's share of exact exchange falls from 100% at short range to 20% at long range, which is the inverse of the crystal's electronic permittivity, and is half way between at 0.4 Å.", "As the Fermi level rises through the gap, the defect's charge goes from +1 to −1. (+1/−1) lies 0.61 eV above the valence-band top and 3.31 eV below the conduction-band bottom. It takes more than one electron at once, but there the charge 0 lies 0.05 eV higher, so near that a negative U isn't shown.", "Counting from the valence-band top, the study from r²SCAN+rVV10's energies, in HSE06's gap of 3.1 eV, has (0/−1) at 0.55 eV. That puts (0/−1) 2.58 eV below HSE06's conduction-band bottom. That study's energy at a charge of 0 isn't plain r²SCAN's, whose self-interaction tends to spread a carrier. The trapped hole's energy is taken from its orbital, as calculated in the same structure without that carrier.", "At a charge of −1, it has 4 Se at 2.47 to 2.50 Å, where Zn had 4 Se at 2.45 Å. At a charge of +1, it has 4 Se at 2.39 to 2.56 Å, where Zn had 4 Se at 2.45 Å, and lies 0.6 Å off the site, and 2 Se atoms have moved 0.7 to 0.9 Å off their sites, and two Se have formed a bond of 2.45 Å.", "At a charge of +1, DD-RSH-CAM leaves a force of 0.9 eV/Å, net of any in the perfect cell, on an atom, so that state might gain up to some tenths of an eV by relaxing. With self-interaction taken out, the study in r²SCAN traps a hole 0.55 eV from the valence-band top, at a charge of 0. Methods can differ by half an eV or more on such a carrier, even on one structure.", "No starting structure put a second hole into the first one's distortion, so a state with two may lie lower than any here, which would deepen its level or add one."]}, "run_times": {"this_property": ["Our DFT code, r²SCAN DFPT permittivity and Born charges with their ground state (16 atoms, 48 k-points, further k-points of its own for the field's response): 79 s on 16 vCPUs (AMD EPYC).", "Our DFT code, RPA@r²SCAN dielectric matrix at one q-point with its ground state (16 atoms, 2 k-points, 1,617 empty bands, 150 eV screening cutoff): 50 s on 16 vCPUs (AMD EPYC).", "Our DFT code, DD-RSH-CAM single point (16 atoms, 36 k-points): 2.3 min on 16 vCPUs (AMD EPYC).", "Our DFT code, r²SCAN single point, 2 runs (16 atoms): 19 s (36 k-points) and 34 s (96 k-points) on 4 vCPUs (AMD EPYC).", "Our DFT code, r²SCAN single point with band energies (16 atoms, 36 k-points, bands at 72 k-points): 19 s on 16 vCPUs (AMD EPYC).", "Our DFT code, r²SCAN single point with band energies (16 atoms, 36 k-points, bands at 5 k-points): 22 s on 4 vCPUs (AMD EPYC).", "Our DFT code, HSE06 single point (16 atoms, 36 k-points): 2.2 min on 16 vCPUs (AMD EPYC).", "Our DFT code, r²SCAN single point with band energies (16 atoms, 54 k-points, bands at 4 k-points): 27 s on 4 vCPUs (AMD EPYC).", "Our DFT code, r²SCAN DFPT Γ-point phonons, permittivity and Born charges with their ground state (16 atoms, 48 k-points, further k-points of its own for the field's response): 2.1 min on 16 vCPUs (AMD EPYC).", "pydefect, finite-size charge corrections, 16 runs: 3 to 5 s each on 4 vCPUs, summing to 58 s.", "Its runs, timed or not, include those on the perfect crystal, and the semilocal search for the defect's structures."]}}